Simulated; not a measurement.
{"formula": "MgV4O10", "space_group": "Amm2", "property": "piezoelectric response", "method": {"name": "r²SCAN+U (U = 1 eV on V), from the Berry phases and stresses of strained cells, the Born charges and the vibrations at Γ, at 0 K, with those charges from Berry phases, and with the electronic permittivity in HSE06, in its magnetic order and averaged over that order's domains", "program": "dft", "known_error": "In our tests of r²SCAN on three crystals like wurtzite, d₃₃ was 2 to 20% from the measured one, and a soft crystal's coefficients, or those whose electrons' and atoms' parts largely cancel, can be much further off; none of those tests was on a magnet."}, "notes": ["Perturbation theory here doesn't take r²SCAN with spin, so the electronic permittivity, on which k² and g rest in part, is HSE06's. In our tests HSE06's electronic permittivity was 5% below the measured one in MnO, and 7 to 25% below PBEsol+U's in four oxides.", "The coefficients are the independent ones of one structural domain, in Voigt's notation, with x along a and y in the plane of a and b. e is for a held strain, and d for a free crystal. Both change sign in the inverted crystal.", "The remaining notes are on the crystal's structure and ground state.", "r²SCAN+U can choose the wrong magnetic order, or give one to a crystal that really has none.", "A U can give moments to a compound with one d electron that really has none, as it does the metal SrVO₃, and VO₂, whose ions really pair."], "caution": "Some of these results are doubtful; see the notes after them.", "values": {"largest_longitudinal_e_C_per_m2": 0.23, "largest_longitudinal_d_pC_per_N": null, "largest_shear_d_pC_per_N": null, "size_of_hydrostatic_d_pC_per_N": 0.1, "largest_longitudinal_g_mV_m_per_N": null, "largest_thickness_coupling_k2_percent": 0.5, "largest_shear_thickness_coupling_k2_percent": null, "largest_clamped_film_e31f_C_per_m2": 0.44, "largest_harvesting_figure_GPa": 1.6, "e_C_per_m2": {"e15": 0.29, "e24": -0.19, "e31": 0.0, "e32": -0.07, "e33": 0.02}, "d_pC_per_N": null, "elastic_constants_GPa": {"C11": 166, "C12": 104, "C13": 31.0, "C22": 194, "C23": 41.2, "C33": 88.5, "C44": 4.1, "C55": 16.2, "C66": 58.4}}, "structure": {"cell": {"a": 11.167, "b": 3.605, "c": 10.057}, "sites": [["Mg", "2a", 0, 0, 0], ["V", "4c", 0.1509, 0, 0.3076], ["V", "4c", 0.3514, 0, 0.9044], ["O", "2a", 0, 0, 0.4083], ["O", "2b", 0.5, 0, 0.8393], ["O", "4c", 0.1218, 0, 0.1491], ["O", "4c", 0.1735, 0, 0.8719], ["O", "4c", 0.3201, 0, 0.3559], ["O", "4c", 0.3669, 0, 0.0589]], "relaxed_in": "r²SCAN+U (U = 1 eV on V)", "starting_structure": "a calculated one from the Alexandria database"}, "ground_state": {"method": "r²SCAN+U", "program": "dft", "energy_above_hull_meV_per_atom": 67, "magnetic_order": "antiferromagnetic"}, "notes_on_the_results": {"notes": ["Strain coefficients, for a free crystal, as calculated but too unsure to count: d₁₅ = 18.0, d₂₄ = −46.5, d₃₁ = 0.3, d₃₂ = −0.6 and d₃₃ = 0.4 pC/N.", "The longitudinal e is largest in size along (x, y, z) = (0.81, 0.00, 0.59), at +0.23 C/m². Of that, +0.06 comes from the electrons with the atoms held, and +0.17 from the atoms' shifts, to which the vibration at 296 cm⁻¹ (55% O, 25% Mg and 20% V, by kinetic energy) gives +0.19.", "A plate's most nearly longitudinal thickness vibration has a coupling k² of up to 0.5%, with the plate's normal along (x, y, z) = (0.62, 0.00, 0.78). Along it, the static permittivity with the cell held is 8.2, and the stiffness against stretching is 88 GPa. A shear thickness vibration's k² is too unsure to count as a result, since a small error in the forces would change it by more than a quarter.", "In a film that its substrate holds in the plane, the transverse coefficient e₃₁,f, which is the charge on its faces for a stretch in the plane, is up to 0.44 C/m² in size, with the film's normal along (x, y, z) = (0.00, 0.97, 0.24). With that normal, e₃₁,f is +0.44 C/m² for a stretch along (x, y, z) = (0.00, −0.24, 0.97), against +0.07 for one across that. Of the +0.44, −0.24 comes from the electrons with the atoms held, and +0.68 from the atoms' shifts, to which the vibration at 131 cm⁻¹ (51% O and 42% V, by kinetic energy) gives +1.16. The harvesting figure e₃₁,f²/ε is up to 1.6 GPa, with the normal along (x, y, z) = (0.00, 0.97, 0.25), where the film's relative permittivity is 13.7.", "The strain coefficients d are too unsure to count one by one, since together they would change by more than a quarter with C₁₁, C₂₂, … C₆₆ each 1 GPa stiffer and the vibrations stiffer by their likely error. Most of that change comes from the elastic constants. So stiffened, the largest longitudinal d would be 11.2 pC/N, a plate's largest voltage coefficient g would be 121 mV m/N and the largest shear coefficient would be 28.6 pC/N. The hydrostatic coefficient, which is the polarisation that an equal pressure on all sides gives, is less sensitive, and is 0.1 pC/N in size. For a field along the polar axis, in whichever sense gives the larger result, the least of the three principal strain coefficients is −0.4 pC/N. That is no further from zero than its error of 0.8 pC/N, so its sign isn't settled.", "Those oversensitive figures came out as follows: the shear k² 6.8%, the largest longitudinal d 18.0 pC/N, a plate's largest g 189.8 mV m/N and the largest shear coefficient 46.5 pC/N.", "For comparison, the crystal was relaxed again and calculated wholly in PBEsol, with a U of 2.4 eV on V. Its volume there is 0.3% larger. Its gap on the k-mesh is then 0.63 eV. That gives a largest longitudinal e of 0.20 C/m² and d of 14.7 pC/N, though a small error in the forces would change that d by more than a quarter. That relaxation, and any run in PBEsol with phonons or Berry phases, count in this record's times, but not in its values.", "The remaining notes are on the crystal's structure and ground state.", "Another structure of this formula, one from the Materials Project in space group P-1, lies 47 meV per atom below the crystal."]}, "run_times": {"this_property": ["r²SCAN+U finite-difference Γ-point phonons with their ground state (30 atoms, 96 k-points, spin-polarised): 58 min on 16 vCPUs (AMD EPYC).", "r²SCAN+U single point with Berry-phase polarisation, 58 runs (30 atoms, spin-polarised): from 66 s (140 k-points) to 3.2 min (252 k-points) on 16 vCPUs, summing to 1.7 h.", "HSE06 single point (30 atoms, 24 k-points, spin-polarised): 9.1 min on 16 vCPUs (AMD EPYC).", "HSE06 DFPT permittivity and Born charges with their ground state (30 atoms, 24 k-points, further k-points of its own for the field's response, spin-polarised): 15 min on 32 vCPUs (AMD EPYC).", "PBEsol+U single point, 2 runs (30 atoms, 24 k-points, spin-polarised): 30 to 41 s each on 4 vCPUs (AMD EPYC).", "PBEsol+U single point (30 atoms, 96 k-points, spin-polarised): 41 s on 16 vCPUs (AMD EPYC).", "PBEsol+U search for the lowest filling of the orbitals (30 atoms, 8 k-points, spin-polarised, light settings): 17 s on 4 vCPUs (AMD EPYC).", "PBEsol+U relaxation (30 atoms, 48 k-points, spin-polarised, 6 steps): 49 s on 16 vCPUs (AMD EPYC).", "PBEsol+U single point with band energies, 2 runs (30 atoms, 96 k-points, spin-polarised): 44 s (bands at 20 k-points) and 98 s (bands at 124 k-points) on 16 vCPUs (AMD EPYC).", "PBEsol+U DFPT Γ-point phonons, permittivity and Born charges with their ground state (30 atoms, 96 k-points, further k-points of its own for the field's response, spin-polarised): 19 min on 16 vCPUs (AMD EPYC).", "PBEsol+U single point with Berry-phase polarisation, 9 runs (30 atoms, 252 k-points, spin-polarised): 97 s to 2.7 min each on 16 vCPUs (AMD EPYC), summing to 19 min.", "Together these used 65 vCPU-hours."]}}